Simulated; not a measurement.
{"formula": "NaLa2BiO6", "space_group": "P2_1/c", "property": "effective masses", "method": {"name": "r²SCAN without spin–orbit coupling or phonons, as the bare bands' conductivity masses, averaged over each edge's carriers at 300 K", "program": "The DFT code and BoltzTraP2 26.3.1", "known_error": "We have no test on bands as narrow as its holes', whose masses depend strongly on the functional, and whose real carriers often hop as small polarons, while in our tests the electrons' masses of 12 semiconductors were 8% off HSE06's."}, "notes": ["A carrier's mass is the harmonic mean over directions.", "The distance to the next band is the least at one k-point, among the states within 0.1 eV of the edge.", "Spin–orbit coupling on its heavy atoms can change the masses markedly.", "Coordinates of k are in the reciprocal axes of the conventional cell.", "The remaining notes are on the crystal's structure and ground state.", "The gap in r²SCAN is typically 20 to 30% too narrow, by our tests."], "values": {"electron_mass_mₑ": 1.1, "electron_masses_by_direction_mₑ": {"along b": 0.84, "at 3° from a": 1.4, "at 3° from the normal to the ab plane": 1.4}, "electron_density_of_states_mass_mₑ": 1.1, "effective_density_of_conduction_states_at_300_K_per_cm3": 2.9e+19, "conduction_bottom_at": "Γ", "distance_to_the_next_conduction_band_eV": 0.21, "hole_mass_mₑ": 4.0, "hole_masses_by_direction_mₑ": {"along b": 2.5, "at 16° from the normal to the bc plane": 3.3, "at 16° from c": 22}, "hole_density_of_states_mass_mₑ": 11, "effective_density_of_valence_states_at_300_K_per_cm3": 8.8e+20, "valence_top_at": "zone-boundary point k = (0, 0.5, 0.5)", "distance_to_the_next_valence_band_eV": 0.0}, "structure": {"cell": {"a": 5.774, "b": 6.088, "c": 10.053, "beta": 123.84}, "sites": [["Na", "2a", 0, 0, 0], ["La", "4e", 0.2261, 0.0606, 0.7467], ["Bi", "2d", 0.5, 0, 0.5], ["O", "4e", 0.1486, 0.1805, 0.4435], ["O", "4e", 0.2508, 0.7136, 0.4253], ["O", "4e", 0.3931, 0.0592, 0.2657]], "relaxed_in": "r²SCAN", "starting_structure": "a calculated one from the Alexandria database"}, "ground_state": {"method": "r²SCAN", "program": "dft", "energy_above_hull_meV_per_atom": 20, "magnetic_order": "none"}, "notes_on_the_results": {"notes": ["Two bands meet at the valence top, to within 5 meV."]}, "run_times": {"this_property": ["r²SCAN single point with band energies, 5 runs (20 atoms, 36 k-points): from 10 s (bands at 63 k-points) to 49 s (bands at 320 k-points) on 16 vCPUs (Intel Xeon), summing to 2.1 min.", "r²SCAN single point with band energies (20 atoms, 36 k-points, bands at 1 k-point): 14 s on 4 vCPUs (Intel Xeon).", "BoltzTraP2, band interpolation and Boltzmann transport (20 atoms, 10 bands, 572 irreducible k-points): 6 s on 4 vCPUs (AMD EPYC).", "Together these used 35 vCPU-minutes."]}}